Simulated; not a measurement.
{"formula": "SrVH2O", "space_group": "I4/mcm", "property": "electric field gradients and quadrupole couplings", "method": {"name": "r²SCAN", "program": "dft", "known_error": "In our tests on 74 crystals, none a known magnet or with a U, 83 quadrupole couplings lay typically 10% from the measured ones, but small ones can be far off, and in four salts with nearly degenerate d orbitals Fe's Mössbauer splittings were mostly 1.6 to 3 times too large."}, "notes": ["The gradients are for atoms at rest. Vzz is the tensor's principal value of largest size. A coupling is the size of eQVzz/h, for the isotope's tabulated quadrupole moment Q (Stone, IAEA, INDC(NDS)-0833, 2021).", "The gradients are those of the magnetic state, whose order, uneven filling of the orbitals or slight distortion can give a site a gradient or an asymmetry that the structure's symmetry forbids. Where it makes a site's atoms differ, the largest is given. An NQR line leaves out the hyperfine field of that order, which would split it.", "Our tests had no ²H. Where water or a CH₃, NH₃ or NH₄ group turns, a measured coupling is an average, and can be far smaller.", "The remaining notes are on the crystal's structure and ground state.", "r²SCAN can choose the wrong magnetic order, or give one to a crystal that really has none."], "caution": "The crystal's structure or ground state is in some doubt; see the notes after the results.", "structure": {"cell": {"a": 5.207, "c": 8.353}, "sites": [["Sr", "4b", 0, 0.5, 0.25], ["V", "4c", 0, 0, 0], ["O", "4a", 0, 0, 0.25], ["H", "8h", 0.2385, 0.7385, 0]], "relaxed_in": "r²SCAN", "starting_structure": "a calculated one, made by putting other elements into a structure from the Materials Project or the Crystallography Open Database and relaxing it with the learned potential PET-OMat"}, "values": {"sites": {"Sr": {"Vzz_1e21_V_per_m2": 6.81, "asymmetry": 0.0, "isotope": "87Sr", "quadrupole_coupling_size_MHz": 50.2, "highest_NQR_line_MHz": 8.37}, "V": {"Vzz_1e21_V_per_m2": -4.65, "asymmetry": 0.0, "Vzz_axis": "along c (towards a neighbouring O)", "isotope": "51V", "quadrupole_coupling_size_MHz": 5.85, "highest_NQR_line_MHz": 1.25}, "O": {"Vzz_1e21_V_per_m2": 3.77, "asymmetry": 0.0, "isotope": "17O", "quadrupole_coupling_size_MHz": 2.34, "highest_NQR_line_MHz": 0.701}, "H": {"Vzz_1e21_V_per_m2": 1.09, "asymmetry": 0.06, "isotope": "2H", "quadrupole_coupling_size_MHz": 0.075, "highest_NQR_line_MHz": 0.057}}}, "ground_state": {"method": "r²SCAN", "program": "dft", "energy_above_hull_meV_per_atom": 5, "magnetic_order": "antiferromagnetic"}, "notes_on_the_results": {"notes": ["By Löwdin's projections, V's d orbitals hold 3.77 electrons, and dxy + dx²−y² − (dxz + dyz)/2 − dz² is −0.04, with z along the axis of Vzz. These counts move charge from anions to cations, so they compare only between sites with like neighbours, and to about 0.03 electron. A positive imbalance makes Vzz more positive, but uneven p orbitals, which aren't counted, often outweigh it.", "The remaining notes are on the crystal's structure and ground state.", "Without a U, the gap in r²SCAN of a compound with moments on an open d shell can be several times too narrow."]}, "run_times": {"this_property": ["r²SCAN single point with electric field gradients (10 atoms, 7×7×7 k-mesh, spin-polarised): 20 s on 4 vCPUs (Intel Xeon).", "r²SCAN single point (10 atoms, 7×7×7 k-mesh, spin-polarised): 25 s on 4 vCPUs (Intel Xeon).", "Together these used 3.0 vCPU-minutes."]}}